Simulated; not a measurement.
{"formula": "TiTaPdPt", "space_group": "P4mm", "property": "optical response and colour of a metal", "method": {"name": "r²SCAN", "program": "dft", "known_error": "In our tests on 21 metals, its reflectance near 633 nm missed the measured one by 4 percentage points in the median, but by 19 to 28 in copper, TiN and AuAl₂, and in an earlier test by 38 in VN."}, "notes": ["The spectrum is that of independent particles, without local fields or spin–orbit coupling. The free electrons' damping isn't calculated, but taken as 0.1 eV. The transitions between bands are smeared by 0.1 eV, and their lifetimes, which would smooth peaks and dips, are left out.", "A reflectance is a flat surface's at normal incidence, and the colour is that of its mirror reflection in daylight. They and ε are means over polarisations. The film is free-standing and has that mean ε, and the sunlight is AM1.5G. The sphere is far smaller than the wavelength, and a value for a range is a mean over photon energy.", "The lowest plasmon is taken as the first energy at which ε₁ rises through zero with an ε₂ under 2, or under 5 if that zero is sharp. The strongest peak of energy loss can lie far higher. Over 8 eV ε₁ often grazes zero, so the plasmon can be many eV wide, and another zero could have counted. Its energy hasn't been tested against measurement."], "structure": {"cell": {"a": 3.266, "c": 6.032}, "sites": [["Ti", "1a", 0, 0, 0], ["Ta", "1b", 0.5, 0.5, 0.2918], ["Pd", "1a", 0, 0, 0.5166], ["Pt", "1b", 0.5, 0.5, 0.794]], "relaxed_in": "r²SCAN", "starting_structure": "a calculated one from the Alexandria database"}, "values": {"unscreened_plasma_energy_of_free_electrons_eV": 4.3, "least_unscreened_plasma_energy_over_polarisations_eV": 3.4, "polarisation_of_plasmon_and_onset": "across c", "lowest_plasmon_eV": 12.65, "interband_onset_eV": null, "reflectance_percent": {"450 nm": 51, "550 nm": 56, "633 nm": 56, "650 nm": 58}, "permittivity_at_633_nm": {"ε1": -0.94, "ε2": 24}, "interband_ε2": {"0.5 eV": 44, "0.75 eV": 41, "1 eV": 42, "1.25 eV": 37, "1.5 eV": 28, "2 eV": 23, "3 eV": 18, "5 eV": 12}, "plasmonic_quality_−ε1/ε2_at_633_nm": 0.04, "colour_CIELAB": {"L*": 79, "a*": -3, "b*": 4, "C*": 4}, "sunlight_absorbed_by_an_opaque_piece_percent": 41, "daylight_through_a_10_nm_film_percent": 19, "width_of_hyperbolic_range_eV": 0.0, "absorption_of_a_small_sphere_in_water_um2_per_um3": {"400 to 700 nm": 12, "700 to 1350 nm": 4.4}, "mean_interband_ε2_from_800_to_2500_nm": 39}, "ground_state": {"method": "r²SCAN", "program": "dft", "energy_above_hull_meV_per_atom": 102, "magnetic_order": "none"}, "notes_on_the_results": {"notes": ["The free electrons' plasma energy is 4.30 eV (4.7 across c and 3.4 along c). The plasmon is given for light polarised across c, where the crystal conducts best. That polarisation's ε₁ first rises through zero at 0.80 eV, but with an ε₂ of 41 that is too damped to count as a plasmon. The lowest zero that is sharp, or has little loss, is the plasmon at 12.65 eV.", "For light polarised across c, the ε₂ of the transitions between bands is already over 1 at 0.3 eV, the lowest energy that is looked at, so no onset is given. A clear window, in which it stays under 1 just above the plasmon, is looked for only where the plasmon lies under 5 eV.", "At 633 nm, by axis, ε is −4.1 + 29i across c and 5.4 + 16i along c. Depending on the polarisation, it reflects 62% across c and 45% along c, a contrast of 16 points by the unrounded values.", "The absorption of a small sphere of it in water has no strong, clear peak between 0.5 and 5 eV, but rises to 44 μm² per μm³ by 5 eV. The sphere's plasmon needs ε₁ near −3.5 and a small ε₂.", "From 1.78 eV to 4.17 eV, ε₁ is negative for one polarisation and positive for another, and that is the widest of several such stretches. But to count as hyperbolic it has to be larger in size than ε₂ in both, and no such range is 0.05 eV wide. Within that stretch it comes nearest at 2.44 eV, where ε is −6.5 + 21i across c and 11 + 18i along c."]}, "run_times": {"this_property": ["r²SCAN single point with independent-particle optics (4 atoms, 968 k-points, 484-point k-mesh for the optics, 73 bands, k·p interpolation between the k-points): 61 s on 4 vCPUs (Intel Xeon)."]}}